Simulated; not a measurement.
{"formula": "BiAlTeO6", "space_group": "P312", "property": "relaxed structure and formation energy", "method": {"name": "r²SCAN", "program": "dft", "known_error": "On oxides and halides in our tests, it missed measured formation enthalpies by 0.07 eV per atom and volumes by 1% on average. Its competing phases and elements may have used any of our builds. Put on one zero, their energies agreed within 0.13 meV per atom in nine of ten, but about one magnetic run in fifty ended in another state."}, "notes": ["A learned potential took the relaxation's first steps, and DFT finished it. No distortion of lower symmetry was looked for, except any that an order of spins or orbitals brings, so the crystal may be unstable against one.", "The values with spin–orbit coupling rest on a further run, with no atom moved. All the others leave it out. In our tests on four compounds of Pb, formation energies lay 0.12 eV per atom below measured enthalpies on average without the coupling, and 0.03 below with it.", "The hull is built from a list of measured and predicted phases of these elements, in the same method. Most of those were relaxed by a learned potential and then loosely by DFT, which in a few left the potential's cell as it was.", "Without spin–orbit coupling, which lowers free atoms of Tl, Pb, Bi and Po, the cohesive energy is too high.", "Our list of phases has no other structure of this formula, so none was compared.", "With spin–orbit coupling a gap in r²SCAN is usually too narrow, so it needn't be nearer the real one than the gap without."], "values": {"formation_energy_eV_per_atom": -1.833, "energy_above_hull_meV_per_atom": 0, "cohesive_energy_eV_per_atom": 4.63, "band_gap_eV": 3.11, "gap_is_direct": false, "least_direct_gap_eV": 3.25, "density_g_per_cm3": 6.81, "volume_Å3_per_atom": 12.45, "magnetic_order": "none", "formation_energy_with_spin_orbit_eV_per_atom": -1.764, "band_gap_with_spin_orbit_eV": 2.51, "least_direct_gap_with_spin_orbit_eV": 2.55, "dimensions_of_bonding": 3, "is_polar": false, "nearest_neighbours_Å": {"Al–O": 1.91, "Te–O": 1.93, "Bi–O": 2.39}, "neighbours": {"Bi": "6 O at 2.39 Å [BiO₆ octahedron, angles 87 to 93°]", "Al": "6 O at 1.91 Å [AlO₆ octahedron, angles 81 to 96°]", "Te": "6 O at 1.93 Å [TeO₆ octahedron, angles 80 to 96°]", "O": "1 Al at 1.91 Å, 1 Te at 1.93 Å (Al–O–Te 100°) and 1 Bi at 2.39 Å"}, "shortest_distances_of_other_pairs_Å": {"Bi–Al": 3.86}, "lowest_mixture_of_other_formulas": [{"formula": "Al2TeO6", "space_group": "P4_2/mnm", "share_of_atoms": 0.5, "formation_energy_eV_per_atom": -2.38, "structure_is_by_analogy": true}, {"formula": "Bi2TeO6", "space_group": "P2_1/c", "share_of_atoms": 0.5, "formation_energy_eV_per_atom": -1.263, "structure_is_from": "our own calculations"}], "energy_above_that_mixture_meV_per_atom": -12}, "structure": {"cell": {"a": 5.078, "c": 5.019}, "sites": [["Bi", "1a", 0, 0, 0], ["Al", "1d", "1/3", "2/3", 0.5], ["Te", "1f", "2/3", "1/3", 0.5], ["O", "6l", 0.0024, 0.3749, 0.2893]], "relaxed_in": "r²SCAN", "before_relaxation": {"source": "a calculated one from the Open Quantum Materials Database", "space_group": "P312", "cell": {"a": 5.093, "c": 4.973}, "sites": [["Bi", "1a", 0, 0, 0], ["Al", "1d", "1/3", "2/3", 0.5], ["Te", "1f", "2/3", "1/3", 0.5], ["O", "6l", 0.0042, 0.3764, 0.2854]]}}, "notes_on_the_results": {"notes": ["Through its 6 O, Bi shares corners with 6 Al and 6 Te. Through its 6 O, Al shares edges with 3 Te, and corners with 6 Bi. Through its 6 O, Te shares edges with 3 Al, and corners with 6 Bi.", "The formation energy is relative to rhombohedral Bi, fcc Al, trigonal Te and O₂ molecules.", "The relaxed crystal is itself among the listed phases, one from OQMD.", "No moments survive from a start with parallel spins.", "The band gap is indirect, from a point near k = (0.34, 0.33, 0.17) to A. The least direct gap lies at a point near k = (0.34, 0.33, 0.21). Here k is in the reciprocal axes of the conventional cell.", "Without spin–orbit coupling, a wide gap in r²SCAN of an oxide of Bi is typically within about 10% of the measured edge of absorption."]}, "run_times": {"relaxation_and_ground_state": ["The learned potential PET-MAD, first guess at the structure, which DFT may not use (9 atoms): 12 s on 4 vCPUs (Intel Xeon).", "r²SCAN single point, 3 runs (9 atoms): from 6 s (4×4×4 k-mesh) to 12 s (96 k-points, spin-polarised) on 4 vCPUs (AMD EPYC), summing to 29 s.", "r²SCAN relaxation (9 atoms, 96 k-points, 6 steps): 11 s on 4 vCPUs (AMD EPYC).", "r²SCAN single point with band energies, 3 runs (9 atoms, 96 k-points): from 7 s (bands at 27 k-points) to 11 s (bands at 65 k-points) on 4 vCPUs (AMD EPYC), summing to 26 s.", "r²SCAN+SOC single point with band energies (9 atoms, 4×4×4 k-mesh, bands at 10 k-points): 15 s on 4 vCPUs (AMD EPYC).", "r²SCAN+SOC single point with band energies (9 atoms, 4×4×4 k-mesh, with a search for the band edges over many further k-points): 8 s on 16 vCPUs (AMD EPYC).", "Together these used 8.3 vCPU-minutes."]}}